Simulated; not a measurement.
{"compound": "SbF3", "formula": "F3Sb", "g_per_mol": 178.8, "smiles": "[F][Sb]([F])[F]", "crystal": "The start is a measured structure (Edwards, 1970, Journal of the Chemical Society A: Inorganic, Physical, Theoretical (1966-1971) 1970 2751; COD 1527327). As it's used here, it's in Ama2 and is made of molecules, with 2 F3Sb in a primitive cell.", "method": "Plane-wave PAW DFT in VASP 6.6.1, at 520 eV, without spin–orbit coupling. rev-vdW-DF2 relaxed the crystal, with its cell and in its starting symmetry unless a mode at Γ proved clearly unstable, and the free molecule. r²SCAN-D4, r²SCAN+rVV10 and, in all but the dearest crystals, PBE0-D4 are single points on those structures. The compound is taken to stay this crystal and to evaporate whole: melting, other crystal forms, the loss of a ligand and decomposition weren't calculated, so a value doesn't show that it can be sublimed. Each molecule is in a cube that keeps it over 9 Å from its images, with a dipole correction. The crystal's k-mesh is 4×4×2 for its energies, in a primitive cell of 4.4×4.4×7.1 Å. PBE0's exact exchange is cut off at 7 Å in both phases. No larger or smaller molecule was tried in the vapour. Every method shares rev-vdW-DF2's harmonic vibrations. The crystal has no thermal expansion or disorder, which overstates the entropy of sublimation and the pressure. The gas is ideal, with one conformer and any mirror image. Above its melting point the real pressure is the liquid's, which is lower. The vibrations come from finite differences, of 0.015 Å in the gas and 0.015 Å in the crystal, in a cell of 128 atoms at one k-point, with Phonopy and no dipole–dipole correction. Imaginary modes count as real, and none as under 8 cm⁻¹.", "known_errors": ["In a check against measurements, rev-vdW-DF2 met our marks for enthalpies and temperatures, but missed our mark for changes between like compounds. They're mostly halides, carbonyls, cyclopentadienyls and β-diketonates, with no amide or alkoxide. Some vibrations, single points and gases' shapes were redone after its first scores.", "On 69 measured crystals the enthalpy's mean error was 13% in rev-vdW-DF2, 13% in r²SCAN-D4, 19% in r²SCAN+rVV10 and 11% in PBE0-D4, with biases of +8%, +3%, +17% and +3%. Part of that is the measurements', as two of one compound differ by 13% on average, in the 39 that have several. In rev-vdW-DF2 the change between 92 like pairs was off by 14 kJ/mol (81% of its mean size), with the right sign in 40 of the 53 changes of 10 kJ/mol or more.", "On 29, the kelvins at which a measured pressure is reached were off by 8%, 12%, 8% and 12%, in that order of methods, and the pressures by a mean 1.0, 1.6, 1.0 and 1.7 powers of ten. For the 16 metal-organics, hypothetical packings included, log10 of the calculated pressure over the measured one averaged +1.2, +1.9, +0.1 and +2.4, and 9 M(acac)3's entropies of sublimation were 12 to 20% too high, which r²SCAN+rVV10's high enthalpies offset.", "Hypothetical packings were off by 24% in 25 enthalpies and 15% in 6 temperatures, in rev-vdW-DF2. The worst temperature, ZrBr4's, was off by -44%.", "A second DFT program, our DFT code, repeated 44 early crystals' static energies on the same structures. It differed by a mean 1.5% in r²SCAN+rVV10, but was always lower in rev-vdW-DF2: by 4 to 7% for compounds with carbon, and by up to 18% for halides.", "In small crystals, 680 eV (six tested) or finer grids (five) moved the static energies by 0.6% at most. Another 3 Å on the least vacuum and the mesh's least repeat (eleven) moved them by up to 0.3%, or 2% in SbI3. A larger cell for the vibrations moved six crystals' entropies by up to 1.6%, and their lowest optical modes by up to 7%, but in 39 whose first cell had forces of over 0.04 eV/Å it moved the entropy by up to 6%, and in 17 of those a low mode by 10 to 58%. ", "For a random 30 early molecules of over 35 atoms, a longer search of the gas's shapes, from another seed, gained at most 0.6 kJ/mol (0.3% of the static energy). "], "spin": {"net_unpaired_electrons": "0", "about": "No other spin of the crystal's own molecule was calculated."}, "sublimation": [{"change": "SbF3, crystal → SbF3, gas", "static_energy_kJ_per_mol": {"rev-vdW-DF2": 112.3, "r²SCAN-D4": 116.0, "r²SCAN+rVV10": 124.2, "PBE0-D4": 112.7, "range": "11.9 kJ/mol, 10% of their mean size"}, "enthalpy_at_298_K_kJ_per_mol": {"rev-vdW-DF2": 108.8, "r²SCAN-D4": 112.5, "r²SCAN+rVV10": 120.8, "PBE0-D4": 109.2, "range": "12.0 kJ/mol, 11% of their mean size"}, "entropy_at_298_K_and_1_bar_J_per_mol_K": 178, "zero_point_change_kJ_per_mol": -1.2}], "vapour_pressure_over_the_crystal": {"°C": [25, 150, 200, 250], "log10_Pa": {"rev-vdW-DF2": [-4.8, 0.8, 2.2, 3.3], "r²SCAN-D4": [-5.4, 0.4, 1.8, 2.9], "r²SCAN+rVV10": [-6.9, -0.7, 0.9, 2.1], "PBE0-D4": [-4.8, 0.8, 2.2, 3.3], "range": [2.1, 1.5, 1.3, 1.2]}, "K_at_which_it_is_133_Pa_(1_Torr)": {"rev-vdW-DF2": 470, "r²SCAN-D4": 487, "r²SCAN+rVV10": 523, "PBE0-D4": 472, "range": "53 K, 11% of their mean size"}}, "parts_of_the_first_static_energy_kJ_per_mol": {"parting_the_rigid_molecules_in_rev-vdW-DF2": 169.5, "their_relaxing_in_the_gas_in_rev-vdW-DF2": -57.3, "the_D4_term_of_r²SCAN-D4": 20.8, "the_D4_term_of_PBE0-D4": 48.5}, "in_rev-vdW-DF2": {"mean_bonds_Å": {"measured": {"Sb–F": 1.925}, "relaxed_crystal": {"Sb–F": 2.01}, "gas": {"Sb–F": 1.916}}, "crystal": {"density_g_per_cm3": 4.658, "short_contacts_between_molecules_Å": {"Sb···F": 2.47, "Sb···Sb": 4.36, "F···F": 2.73}, "lowest_optical_modes_at_Γ_cm-1": "68 73 95 102 109 124 150 161 162 195 197 201", "space_group": "Ama2", "hall_symbol": "A 2 -2a", "cell_Å_and_degrees": [7.149, 7.354, 4.849, 90.0, 90.0, 90.0], "fractional_sites": "Sb 0.7500 0.2905 0.4911; F 0.7500 0.0356 0.3381; F 0.9333 0.1950 0.7691"}, "gas": {"SbF3": {"search": "The learned potential OrbMol-v2 relaxed 8 shaken starts, with any groups turned, and no other isomer tried. DFT relaxed the shape that it has in the crystal's start, and the potential's lowest. They ended within 0.3 kJ/mol.", "dipole_D": 3.85, "symmetry_within_0.3_Å": {"symmetry_number": 3}, "lowest_modes_cm-1": "184 184 225 611 611 633", "structure_Å": "Sb 0.133 -0.196 0.218; F 1.198 0.796 -1.028; F -1.100 -0.841 -1.100; F -0.949 1.300 0.733"}}}, "doubts": ["Some of these results are doubtful; see the notes after them."], "notes_on_the_results": {"doubts": ["In the relaxed crystal Sb–F is over 4% from the measured length, so the spin, the functional or the measured structure may be wrong."]}, "run_times": ["r²SCAN single point on a molecule, to choose its spin, in VASP (4 atoms): 38 s on 16 vCPUs (AMD EPYC).", "rev-vdW-DF2 relaxation of a crystal and its cell in VASP (8 atoms): 55 s on 16 vCPUs (AMD EPYC).", "rev-vdW-DF2 force constants of a crystal by finite differences in VASP (128 atoms): 2,178 s on 16 vCPUs (AMD EPYC).", "phonons and free energies from the force constants, in Phonopy (8 atoms): 4 s on 4 vCPUs (AMD EPYC).", "single points on a crystal, up to r²SCAN+rVV10, in VASP (8 atoms): 32 s on 16 vCPUs (AMD EPYC).", "single points on a crystal, up to PBE0, in VASP (8 atoms): 165 s on 16 vCPUs (Intel Xeon).", "rev-vdW-DF2 single point on a molecule in its crystal's shape, in VASP (4 atoms): 57 s on 16 vCPUs (AMD EPYC).", "a search of a molecule's shapes, with the learned potential OrbMol-v2 (4 atoms): 26 s on 8 vCPUs (Intel Xeon).", "rev-vdW-DF2 relaxation of a molecule in VASP, 2 runs (4 atoms): 158 to 164 s each on 16 vCPUs (AMD EPYC).", "rev-vdW-DF2 force constants of a molecule by finite differences in VASP (4 atoms): 311 s on 16 vCPUs (AMD EPYC).", "single points on a molecule, up to r²SCAN+rVV10, in VASP (4 atoms): 124 s on 16 vCPUs (AMD EPYC).", "single points on a molecule, up to PBE0, in VASP (4 atoms): 69 s on 16 vCPUs (AMD EPYC)."]}